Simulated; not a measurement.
{"formula": "KZr(HPO4)(PO4)", "space_group": "P2/c", "property": "point defect", "of": {"defect": "interstitial O"}, "method": {"name": "r²SCAN supercell at one k-point, searched from several starting structures in PBEsol, corrected for its size, and set against HSE06's band edges", "program": "VASP 6.6.1, with our DFT code for the band edges and the permittivity, and pydefect 0.10.1 for the correction"}, "notes": ["Charges from +2 to −2 were calculated, in a supercell of 104 atoms whose images lie 10.7 Å apart. There, at one mean-value k-point, away from Γ, VASP relaxed 15 defect structures with PBEsol, and then, with r²SCAN, the best at each charge that the defect held. A relaxation stops, often at its first step in the second functional, once it is predicted to gain under 4 meV more in the first or 8 meV in the second, and that gain is counted. One that runs out of steps may have up to 50 meV left. The size correction (after Kumagai and Oba) uses a static permittivity of 7.7 to 8.5 by axis.", "Each charge's spin was chosen at a k-point that splits degenerate levels, and in PBEsol unless another came close there, so a higher one may be the true one. Only its likeliest places were calculated, so a lower one may have been missed. Only the nearest neighbours are listed, so longer bonds may be left out.", "The remaining notes are on the crystal's structure and ground state.", "The gap in r²SCAN is typically 20 to 30% too narrow, by our tests."], "caution": "Some of these results are doubtful; see the notes after them.", "values": {"stable_charges": null, "transition_levels": null, "formation_energy_with_fermi_level_at_valence_band_top_eV": null, "formation_energy_with_fermi_level_in_mid_gap_eV": null}, "structure": {"cell": {"a": 9.278, "b": 5.382, "c": 16.589, "beta": 114.28}, "sites": [["K", "2e", 0, 0.0244, 0.25], ["K", "2f", 0.5, 0.9381, 0.25], ["Zr", "4g", 0.2527, 0.2256, 0.4982], ["H", "4g", 0.2528, 0.4634, 0.2425], ["P", "4g", 0.1627, 0.2733, 0.111], ["P", "4g", 0.3347, 0.2747, 0.8847], ["O", "4g", 0.0126, 0.2408, 0.4098], ["O", "4g", 0.1942, 0.4925, 0.5698], ["O", "4g", 0.2263, 0.0418, 0.0839], ["O", "4g", 0.254, 0.296, 0.7846], ["O", "4g", 0.2548, 0.2913, 0.2142], ["O", "4g", 0.2639, 0.0554, 0.9161], ["O", "4g", 0.3126, 0.4857, 0.4285], ["O", "4g", 0.4874, 0.2223, 0.5865]], "relaxed_in": "r²SCAN", "starting_structure": "a calculated one from the Materials Project"}, "ground_state": {"method": "r²SCAN", "program": "our DFT code", "energy_above_hull_meV_per_atom": 5, "magnetic_order": "none"}, "notes_on_the_results": {"notes": ["The band edges are HSE06's, by our DFT code, 6.2 eV apart. Aligned by the mean electrostatic potential, HSE06's valence-band top lies 0.81 eV below r²SCAN's, and its conduction-band bottom 0.36 eV above r²SCAN's, whose gap is 5.01 eV with the supercell's settings. Unless it is said below, a deep level stays put while those edges move, so its depth changes by that edge's shift.", "The defect's levels aren't settled, since at a charge of +2 and −2 a run didn't finish or didn't settle.", "The study goes on without counting those runs of the defect, so none of the numbers below is settled. That leaves no calculated state at a charge of −2, though one there may be stable. It may lie far lower, so any formation energy below may be far too high, and any charge beyond those that were calculated is a guess. As the Fermi level rises through the gap, the defect's charge goes from +2 to +1, then 0. (+2/+1) lies 0.69 eV above the valence-band top and 5.49 eV below the conduction-band bottom. (+1/0) lies 1.43 eV above the valence-band top and 4.74 eV below the conduction-band bottom.", "At a charge of 0, it has 1 O at 1.48 Å. At a charge of +1, with one unpaired electron and 88% of the atoms' spin on two O, it has 1 O at 1.34 Å, and one P atom has moved 0.8 Å away from it. At a charge of +2, it has 2 O at 1.46 Å, and one O atom has moved 0.9 Å towards it.", "Formation energy, not settled: 3.11 eV with the Fermi level in mid-gap (0.99 eV at the valence-band top and 3.11 eV at the conduction-band bottom), under the conditions of growth that favour the defect most, with a chemical potential, counted from the element at 0 K, of −1.10 eV for O, in equilibrium with O₂ gas at 1000 K and 1 bar. Under the conditions that favour it least, it costs 0.94 eV more. These energies put the crystal 5 meV per atom above its competing phases of other formulas, which is within the functional's error, so it is taken as level with them, which narrows the chemical potentials' range or fixes them.", "At a charge of +1 the defect can capture an electron from the conduction-band bottom, which frees 4.74 eV. Its luminescence isn't settled, since its levels aren't, so these numbers are only for information. The atoms then move, by 8.3 amu^½ Å in mass-weighted distance, and give 2.03 eV to phonons, so the emission peaks at 2.71 eV. Of that relaxation, 0.43 eV is the correction for the cell's size, mostly for the ions' polarisation beyond it. The motion and its forces are only those within the cell. By the forces that set off that motion, the phonons' mean energy is 99 meV, and so the Huang–Rhys factor is 21. That makes the band 1.06 eV wide at half its height in the cold, and 1.08 eV at 300 K. The two states' parabolas cross 0.90 eV up, which is the classical barrier to capture without light. Any error in HSE06's gap passes into these energies.", "At a charge of +2 and −2 at least one starting structure didn't settle, or rearranged the whole cell, and is left out."], "on_the_method": {"known_error": "This sort of defect wasn't checked systematically, but donors' levels deeper than 0.1 eV were 0.4 eV from measured ones on average, and anion vacancies' 0.6 eV; formation energies were 0.5 eV off for Schottky and Frenkel pairs, nearly all in halides, and a like calculation of neutral oxygen vacancies was 0.8 eV off."}}, "run_times": {"this_property": ["Our DFT code, r²SCAN single point (52 atoms, 12 k-points): 11 s on 16 vCPUs (AMD EPYC).", "Our DFT code, HSE06 single point with band energies (52 atoms, 8 k-points, bands at 3 k-points): 2.7 min on 32 vCPUs (AMD EPYC).", "Our DFT code, r²SCAN single point with band energies (52 atoms, 30 k-points, bands at 4 k-points): 17 s on 16 vCPUs (AMD EPYC).", "Our DFT code, r²SCAN DFPT Γ-point phonons, permittivity and Born charges with their ground state (52 atoms, 12 k-points, further k-points of its own for the field's response): 2.7 min on 16 vCPUs (AMD EPYC).", "pydefect, finite-size charge corrections, 10 runs: 2 to 4 s each on 4 vCPUs, summing to 25 s.", "Its runs, timed or not, include those on the perfect crystal, and any on an element, but not those behind its hull of competing phases."]}}